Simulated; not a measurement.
{"formula": "RbLi2PSe4", "space_group": "I-42m", "property": "relaxed structure and formation energy", "method": {"name": "r²SCAN+rVV10", "program": "dft"}, "notes": ["A learned potential took the relaxation's first steps, and DFT finished it. No distortion of lower symmetry was looked for, except any that an order of spins or orbitals brings, so the crystal may be unstable against one.", "The hull is built from a list of measured and predicted phases of these elements, in the same method. Most of those were relaxed by a learned potential and then loosely by DFT, which in a few left the potential's cell as it was.", "The formation energy is relative to bcc Rb, bcc Li, black P (measured enthalpies usually start from red P or else from white P, which lies higher) and trigonal Se.", "Our list of phases has no other structure of this formula, so none was compared.", "The gap in r²SCAN+rVV10 is typically 20 to 30% too narrow, by our tests."], "structure": {"cell": {"a": 6.906, "c": 8.525}, "sites": [["Rb", "2a", 0, 0, 0], ["Li", "4d", 0, 0.5, 0.25], ["P", "2b", 0, 0, 0.5], ["Se", "8i", 0.1859, 0.1859, 0.3518]], "relaxed_in": "r²SCAN+rVV10", "before_relaxation": {"source": "a calculated one from the Alexandria database", "space_group": "I-42m", "cell": {"a": 6.974, "c": 8.779}, "sites": [["Rb", "2a", 0, 0, 0], ["Li", "4d", 0, 0.5, 0.25], ["P", "2b", 0, 0, 0.5], ["Se", "8i", 0.1849, 0.1849, 0.3525]]}}, "values": {"formation_energy_eV_per_atom": -0.955, "energy_above_hull_meV_per_atom": 4, "cohesive_energy_eV_per_atom": 3.26, "band_gap_eV": 1.81, "gap_is_direct": true, "least_direct_gap_eV": 1.81, "density_g_per_cm3": 3.65, "volume_Å3_per_atom": 25.41, "magnetic_order": "none", "dimensions_of_bonding": 3, "is_polar": false, "nearest_neighbours_Å": {"P–Se": 2.21, "Li–Se": 2.67, "Rb–Se": 3.32}, "neighbours": {"Rb": "8 Se (4 at 3.32 and 4 at 3.51 Å) [RbSe₈ triangular dodecahedron]", "Li": "4 Se at 2.67 Å [LiSe₄, with angles of 96 and 142°]", "P": "4 Se at 2.21 Å", "Se": "1 P at 2.21 Å, 2 Li at 2.67 Å and 2 Rb at 3.32 and 3.51 Å"}, "lowest_mixture_of_other_formulas": [{"formula": "Li4P2Se6", "space_group": "P-3m1", "share_of_atoms": 0.429, "formation_energy_eV_per_atom": -0.858, "structure_is_by_analogy": true}, {"formula": "Rb4P2Se9", "space_group": "C2/c", "share_of_atoms": 0.268, "formation_energy_eV_per_atom": -0.794, "structure_is_from": "the Materials Project"}, {"formula": "Li2Se", "space_group": "Fm-3m", "share_of_atoms": 0.161, "formation_energy_eV_per_atom": -1.42, "structure_is_from": "the Materials Project"}, {"formula": "Rb3PSe4", "space_group": "Pnma", "share_of_atoms": 0.143, "formation_energy_eV_per_atom": -1.056, "structure_is_from": "Alexandria"}], "energy_above_that_mixture_meV_per_atom": 4}, "notes_on_the_results": {"notes": ["Through its 4 Se, Li shares corners with 4 Li (Li–Se–Li 133°) and 4 P. Through its 4 Se, P shares corners with 8 Li. That count leaves out Rb.", "The relaxed crystal is itself among the listed phases, one from Alexandria.", "No moments survive from a start with parallel spins.", "The band gap is direct, at the zone-boundary point k = (0, 0, 1). Here k is in the reciprocal axes of the conventional cell."], "on_the_method": {"known_error": "On compounds with a large volume per atom in our tests, it missed measured formation enthalpies by 0.06 eV per atom and volumes by 1.7% on average. Its competing phases and elements may have used any of our builds. Put on one zero, their energies agreed within 0.13 meV per atom in nine of ten, but about one magnetic run in fifty ended in another state."}}, "run_times": {"relaxation_and_ground_state": ["The learned potential PET-MAD, first guess at the structure, which DFT may not use (8 atoms): 11 s on 4 vCPUs (AMD EPYC).", "r²SCAN+rVV10 single point, 2 runs (8 atoms): 8 s (75 k-points, spin-polarised) and 28 s (192 k-points) on 4 vCPUs (Intel Xeon).", "r²SCAN+rVV10 relaxation (8 atoms, 75 k-points, 5 steps): 13 s on 4 vCPUs (Intel Xeon).", "r²SCAN+rVV10 single point with band energies, 3 runs (8 atoms, 75 k-points): from 9 s (bands at 10 k-points) to 23 s (bands at 59 k-points) on 4 vCPUs (Intel Xeon), summing to 47 s.", "Together these used 7.1 vCPU-minutes."]}}